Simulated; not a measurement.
{"material": "amorphous Co₄₉Ni₃₅B₁₆", "nominal_atomic_percent": {"B": 16.0, "Co": 49.0, "Ni": 35.0}, "how_its_cells_were_made": "The learned potential PET-OMat-S 1.0 cooled 4 melts of about 100 atoms (starting temperature 2800 to 3000 K) at 76 to 82 K/ps, with its pressure corrected to DFT's, to 45% of their starting temperature, and then to 300 K in a few ps. VASP, in r²SCAN at one k-point, with collinear spin from a ferromagnetic start, then relaxed each glass's atoms and volume at 0 K. So fast a quench leaves more disorder than a real glass has, and the composition may really crystallise or unmix.", "cell": "Number 4 of 4. One cell's values scatter about the glass's.", "atoms_in_the_cell": {"B": 16, "Co": 50, "Ni": 36}, "structure": {"method": "A learned potential's quench, relaxed in r²SCAN by VASP.", "cubic_cell_side_angstrom": 10.082, "positions_angstrom": {"B": [[8.35, 2.83, 4.49], [6.86, 3.9, 1.6], [2.73, 3.98, 2.35], [5.34, 6.94, 3.24], [1.17, 5.54, 6.94], [4.24, 2.38, 4.68], [5.61, 3.68, 4.39], [8.12, 5.66, 8.2], [6.02, 0.51, 7.05], [5.1, 5.62, 7.29], [10.02, 5.53, 2.22], [5.33, 9.07, 0.99], [8.58, 8.55, 6.97], [3.57, 9.3, 4.21], [2.45, 7.25, 2.46], [8.97, 7.46, 5.58]], "Co": [[1.55, 9.71, 9.48], [2.93, 3.95, 7.96], [5.27, 4.76, 0.6], [6.68, 8.73, 2.65], [7.51, 5.14, 0.11], [5.37, 5.92, 5.26], [8.13, 1.03, 9.65], [0.55, 7.61, 9.75], [2.51, 7.88, 8.18], [8.07, 0.66, 1.98], [1.57, 5.69, 8.85], [3.73, 9.87, 7.91], [9.53, 2.34, 2.96], [8.21, 0.62, 6.86], [9.99, 9.3, 5.51], [5.76, 7.01, 1.11], [2.41, 1.93, 1.36], [9.28, 5.35, 6.43], [6.22, 6.46, 8.78], [1.81, 9.55, 1.73], [0.26, 1.72, 5.51], [4.79, 8.27, 9.32], [2.86, 8.51, 5.97], [9.93, 1.63, 8.23], [9.48, 6.34, 3.98], [4.58, 1.96, 7.6], [0.27, 1.29, 0.66], [3.81, 4.37, 4.0], [5.98, 0.44, 3.89], [6.93, 2.26, 7.98], [4.6, 3.07, 2.14], [3.39, 6.81, 4.35], [2.93, 4.15, 0.31], [9.47, 9.18, 1.0], [1.17, 6.77, 5.39], [8.41, 7.3, 9.26], [3.18, 6.09, 6.74], [6.5, 2.61, 0.19], [1.41, 0.07, 7.12], [4.42, 0.52, 5.65], [3.9, 6.04, 9.11], [4.24, 2.23, 9.96], [8.96, 8.63, 3.39], [0.83, 3.4, 9.58], [0.34, 0.35, 3.23], [0.69, 3.55, 7.21], [9.8, 5.43, 0.25], [5.21, 3.98, 8.62], [4.09, 8.44, 2.47], [10.04, 4.05, 4.54]], "Ni": [[0.57, 7.34, 1.98], [7.24, 6.89, 4.11], [7.41, 8.97, 5.36], [4.95, 7.69, 7.01], [2.07, 4.44, 5.5], [7.36, 6.86, 6.65], [2.78, 7.58, 0.52], [6.85, 8.92, 7.9], [3.68, 10.08, 0.43], [8.72, 3.03, 0.82], [2.66, 2.22, 6.2], [2.09, 0.42, 4.83], [5.24, 8.34, 4.7], [5.75, 0.48, 9.19], [7.45, 4.52, 4.86], [3.79, 5.87, 2.06], [3.73, 0.92, 3.14], [0.14, 7.4, 7.41], [6.34, 2.15, 5.58], [6.02, 5.07, 2.95], [8.42, 4.58, 2.64], [4.57, 3.88, 6.21], [6.87, 4.57, 7.14], [9.4, 9.4, 8.57], [8.58, 2.96, 6.42], [5.69, 0.83, 1.58], [7.17, 8.97, 0.27], [8.28, 0.84, 4.44], [6.91, 2.61, 3.11], [1.98, 2.65, 3.76], [2.29, 1.74, 8.66], [8.74, 3.83, 8.62], [8.24, 6.96, 1.67], [0.81, 3.8, 1.81], [1.65, 8.44, 3.82], [1.68, 5.52, 3.25]]}}, "density": {"method": "The volume that VASP's r²SCAN gave after the learned potential's quench.", "known_error": "Against 31 measured amorphous metals it was 3% high on average, and its root-mean-square error in a change was 9%.", "g_per_cm3": 8.48}}